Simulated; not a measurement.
{"formula": "LaInWO6", "space_group": "P-31c", "property": "Seebeck coefficient against doping and temperature", "of": {"carriers": "electrons"}, "method": {"name": "Boltzmann equation at a constant relaxation time, on HSE06's bands with spin–orbit coupling, as our own script fitted them to its levels and r²SCAN's", "program": "The DFT code and BoltzTraP2 26.3.1", "known_error": "In our only tests with gaps over 1 eV in r²SCAN, on three oxides and TiCoSb, whose gaps reach 2.2 eV, it fell short of all 14 measured coefficients, typically by a third. Our checks add no k-points between the lines that a note describes, so a value can occasionally be off by several times what they show, above all where many bands cross near an edge, as in a supercell."}, "notes": ["Each mass is that of one parabolic band with as many electrons and the same conductivity or Seebeck coefficient.", "The values without an axis are for grains of all orientations side by side.", "While one sign of carrier conducts, the coefficient depends on how the relaxation time changes with energy, and not on its length. The second set of values has scattering in proportion to the density of states, which in doped crystals missed measurements by more, nearly always falling short, and sometimes had the wrong sign.", "Doping only moves the Fermi level in the static crystal's bands, which is crude at 10²¹ per cm³. Phonon drag and polarons are left out, and whether the crystal can be so doped or so heated isn't calculated.", "The remaining notes are on the crystal's structure and ground state.", "In a wide-gap oxide of Ti, V, Nb, Ta, Mo or W, the gap in r²SCAN is typically 0 to 15% below the measured edge of absorption, by our tests."], "caution": "Some of these results are doubtful; see the notes after them.", "structure": {"cell": {"a": 5.408, "c": 10.158}, "sites": [["La", "2b", 0, 0, 0], ["In", "2c", "1/3", "2/3", 0.25], ["W", "2d", "2/3", "1/3", 0.25], ["O", "12i", 0.0318, 0.3835, 0.6419]], "relaxed_in": "r²SCAN", "starting_structure": "a calculated one from the Alexandria database"}, "values": {"net_doping_per_cm3": [1e+18, 1e+19, 1e+20, 1e+21], "seebeck_coefficient_microvolt_per_K": {"300 K": [-486, -291, -120, -51], "600 K": [-589, -392, -207, -83], "900 K": [-662, -464, -272, -114]}, "seebeck_coefficient_with_scattering_by_density_of_states_microvolt_per_K": {"300 K": [-431, -237, -73, 29], "600 K": [-520, -323, -136, 10], "900 K": [-583, -386, -192, -24]}, "seebeck_coefficient_by_axis_microvolt_per_K": {"a": {"300 K": [-487, -292, -123, -50], "600 K": [-592, -395, -210, -83], "900 K": [-664, -466, -274, -114]}, "c": {"300 K": [-476, -280, -101, -63], "600 K": [-563, -366, -178, -85], "900 K": [-641, -443, -253, -115]}}, "conductivity_over_relaxation_time_1e18_per_ohm_m_s": {"300 K": [0.031, 0.31, 2.9, 17], "600 K": [0.025, 0.25, 2.3, 14], "900 K": [0.018, 0.18, 1.7, 11]}, "conductivity_over_relaxation_time_by_axis_1e18_per_ohm_m_s": {"a": {"300 K": [0.042, 0.41, 3.8, 24], "600 K": [0.034, 0.34, 3.2, 20], "900 K": [0.024, 0.24, 2.3, 15]}, "c": {"300 K": [0.011, 0.11, 0.95, 3.2], "600 K": [0.0078, 0.077, 0.67, 3.0], "900 K": [0.0048, 0.048, 0.44, 2.5]}}, "fermi_level_above_the_conduction_band_bottom_eV": {"300 K": [-0.08, -0.02, 0.07, 0.26], "600 K": [-0.23, -0.11, 0.03, 0.22], "900 K": [-0.41, -0.23, -0.05, 0.17]}, "conductivity_mass_in_electron_masses": {"300 K": [0.9, 0.9, 0.99, 1.6], "600 K": [1.1, 1.1, 1.2, 2.0], "900 K": [1.6, 1.6, 1.7, 2.6]}, "seebeck_mass_in_electron_masses": {"300 K": [0.94, 0.95, 0.97, 1.7], "600 K": [1.1, 1.1, 1.1, 1.4], "900 K": [1.2, 1.2, 1.3, 1.4]}, "highest_power_factor_over_relaxation_time_1e10_W_per_m_K2_s": {"300 K": 4.4, "600 K": 11, "900 K": 16}, "doping_at_that_power_factor_per_cm3": {"300 K": 1e+21, "600 K": 3e+20, "900 K": 4e+20}, "seebeck_coefficient_at_that_power_factor_microvolt_per_K": {"300 K": -51, "600 K": -134, "900 K": -166}, "with_a_coefficient_of_at_least_100_microvolt_per_K": {"highest_power_factor_over_relaxation_time_1e10_W_per_m_K2_s": {"300 K": 4.2}, "doping_at_that_power_factor_per_cm3": {"300 K": 7e+19}, "seebeck_coefficient_at_that_power_factor_microvolt_per_K": {"300 K": -140}}, "gap_of_these_bands_eV": 4.11}, "ground_state": {"method": "r²SCAN", "program": "dft", "energy_above_hull_meV_per_atom": 97, "magnetic_order": "none"}, "notes_on_the_results": {"notes": ["The bands are r²SCAN's, corrected by a fit to HSE06's own levels at 36 k-points. Near the edges the fit misses a point that is left out of it by about 2 meV, on average.", "The bands have a gap of 4.11 eV. HSE06 places f bands only roughly, so these results would be unreliable if the narrow f bands of La lay near a band edge, which this calculation doesn't tell.", "Within 0.3 eV of their bottom, the conduction bands have minima at Γ (one valley) and at M (3 valleys, 0.25 eV higher). Valleys with a barrier of under 15 meV between them count as one. Where two bands cross, the interpolation can make the crossing look like a valley.", "The sums count the calculated bands' states within 1.2 eV of the band edges, with BoltzTraP2's limit on the Fermi function's argument (fd._FD_XMAX) set to 60. For the second set, our script finds the mean squared velocity at each energy in bins of 0.005 meV, on up to eight randomly shifted k-meshes.", "BoltzTraP2 interpolated the bands from 205 k-points that symmetry leaves distinct, and misses further points near the edges by about 1 meV. The crystal's lattice planes lie up to 10.2 Å apart, so each k-point near a band edge was put on a line of 16 across the zone, at right angles to those planes. As a check, the sums were repeated with lines of half as many, and with a Fourier series that is smoother from one line to the next, each time with other random shifts. That changes the given tables of Seebeck coefficients and conductivities by 3% or less, with a coefficient's size taken as at least 86 μV/K and at most 500.", "The highest power factor is sought among the dopings of 10¹⁷ to 10²¹ per cm³ that give the coefficient the carriers' own sign, and leave the Fermi level within 0.5 eV of the gap. At 300 K it is still rising at one of those limits. At 300 K its coefficient is under 100 μV/K in size, so the carriers' own conduction of heat would leave a poor thermoelectric."]}, "run_times": {"this_property": ["r²SCAN+SOC single point with band energies, 4 runs (18 atoms, 48 k-points): from 11 s (bands at 11 k-points) to 52 s (bands at 65 k-points) on 16 vCPUs (Intel Xeon), summing to 1.7 min.", "Gaussian-process model of a hybrid's correction to the bands, 3 runs: 1 to 2 s each on 4 vCPUs (AMD EPYC), summing to 5 s.", "HSE06+SOC single point with band energies, 3 runs (18 atoms, 18 k-points, light settings): from 4.1 min (bands at 12 k-points) to 4.9 min (bands at 9 k-points) on 16 vCPUs (Intel Xeon), summing to 13 min.", "r²SCAN+SOC single point with band energies, 2 runs (18 atoms, 48 k-points): 51 s (bands at 73 k-points) and 1.8 min (bands at 74 k-points) on 16 vCPUs (Intel Xeon).", "BoltzTraP2, band interpolation and Boltzmann transport, 3 runs (18 atoms, 22 bands): from 21 s to 25 s (both of those: 205 irreducible k-points) on 4 vCPUs (AMD EPYC), summing to 67 s.", "BoltzTraP2, band interpolation and search for valleys (18 atoms, 22 bands, 64 irreducible k-points): 2 s on 4 vCPUs (AMD EPYC).", "Together these used 4.7 vCPU-hours."]}}